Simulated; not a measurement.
{"formula": "Sc5ZrRu6", "space_group": "Immm", "property": "optical response and colour of a metal", "method": {"name": "r²SCAN", "program": "dft", "known_error": "In our tests on 21 metals, its reflectance near 633 nm missed the measured one by 4 percentage points in the median, but by 19 to 28 in copper, TiN and AuAl₂, and in an earlier test by 38 in VN."}, "notes": ["The spectrum is that of independent particles, without local fields or spin–orbit coupling. The free electrons' damping isn't calculated, but taken as 0.1 eV. The transitions between bands are smeared by 0.1 eV, and their lifetimes, which would smooth peaks and dips, are left out.", "A reflectance is a flat surface's at normal incidence, and the colour is that of its mirror reflection in daylight. They and ε are means over polarisations. The film is free-standing and has that mean ε, and the sunlight is AM1.5G. The sphere is far smaller than the wavelength, and a value for a range is a mean over photon energy. The dip is the lowest clear local minimum from 390 to 750 nm, and its place is only rough.", "The lowest plasmon is taken as the first energy at which ε₁ rises through zero with an ε₂ under 2, or under 5 if that zero is sharp. The strongest peak of energy loss can lie far higher. Over 8 eV ε₁ often grazes zero, so the plasmon can be many eV wide, and another zero could have counted. Its energy hasn't been tested against measurement."], "structure": {"cell": {"a": 4.53, "b": 6.411, "c": 13.582}, "sites": [["Sc", "2a", 0, 0, 0], ["Sc", "4i", 0, 0, 0.3309], ["Sc", "4j", 0.5, 0, 0.1661], ["Zr", "2d", 0.5, 0, 0.5], ["Ru", "4h", 0, 0.2472, 0.5], ["Ru", "8l", 0, 0.2516, 0.1656]], "relaxed_in": "r²SCAN", "starting_structure": "a calculated one from the Alexandria database"}, "values": {"unscreened_plasma_energy_of_free_electrons_eV": 6.09, "least_unscreened_plasma_energy_over_polarisations_eV": 5.69, "polarisation_of_plasmon_and_onset": "along b", "lowest_plasmon_eV": 11.32, "interband_onset_eV": null, "reflectance_percent": {"450 nm": 40, "550 nm": 44, "633 nm": 38, "650 nm": 36}, "permittivity_at_633_nm": {"ε1": 6.8, "ε2": 11}, "dip_in_reflectance": {"wavelength_nm": 700, "reflectance_percent": 32}, "interband_ε2": {"0.5 eV": 38, "0.75 eV": 16, "1 eV": 5.8, "1.25 eV": 3.5, "1.5 eV": 6.7, "2 eV": 11, "3 eV": 14, "5 eV": 12}, "colour_CIELAB": {"L*": 72, "a*": -6, "b*": 2, "C*": 6}, "sunlight_absorbed_by_an_opaque_piece_percent": 41, "daylight_through_a_10_nm_film_percent": 30, "width_of_hyperbolic_range_eV": 0.0, "absorption_of_a_small_sphere_in_water_um2_per_um3": {"400 to 700 nm": 13, "700 to 1350 nm": 10}, "mean_interband_ε2_from_800_to_2500_nm": 11}, "ground_state": {"method": "r²SCAN", "program": "dft", "energy_above_hull_meV_per_atom": 0, "magnetic_order": "none"}, "notes_on_the_results": {"notes": ["The free electrons' plasma energy is 6.09 eV (5.9 along a, 6.6 along b and 5.7 along c). The plasmon is given for light polarised along b, where the crystal conducts best. That polarisation's ε₁ first rises through zero at 1.69 eV, but with an ε₂ of 7.6 that is too damped to count as a plasmon. The lowest zero that is sharp, or has little loss, is the plasmon at 11.32 eV.", "Up to 8 eV, the mean ε₂ of the transitions between bands has a local peak of 23 at 3.9 eV. For light polarised along b, the ε₂ of the transitions between bands is already over 1 at 0.3 eV, the lowest energy that is looked at, so no onset is given. A clear window, in which it stays under 1 just above the plasmon, is looked for only where the plasmon lies under 5 eV.", "Between 0.5 and 5 eV, a small sphere of it in water absorbs with its most prominent peak at 1.63 eV, where its cross-section for each volume is 23 μm² per μm³ and ε is −2.6 + 6.8i for the polarisation that absorbs most. By 5 eV that cross-section has risen further, to 42. The sphere's plasmon needs ε₁ near −3.5 and a small ε₂."]}, "run_times": {"this_property": ["r²SCAN single point with independent-particle optics (12 atoms, 320 k-points, 160-point k-mesh for the optics, 203 bands, k·p interpolation between the k-points): 3.5 min on 4 vCPUs (AMD EPYC)."]}}